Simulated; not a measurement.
{"material": "amorphous La₀.₈Si₀.₂O₁.₆ on Si", "family": "amorphous insulators on silicon, germanium and other cubic channels", "design": {"channel": "Si", "host": "La", "guest": "Si", "share": 0.2, "nitrogen": 0}, "what": "one periodic stack of amorphous La₀.₈Si₀.₂O₁.₆ and Si(001), with two interfaces", "formula": "La32O80Si96", "method": "A stack is periodic, with two abrupt interfaces on Si(001), and has no native oxide, interlayer, hydrogen or fixed charge. The insulator has just enough extra anions to take the electrons of the faces' cut bonds. The insulator was melted and quenched between the faces by the learned potential PET-MAD, with every mass set to 25 u, under restraints that keep the channel whole, its back bonds free of anions, the anions apart and the film unpolarised. Then r²SCAN relaxed it for up to about eight steps at one k-point, with the channel's inner planes held, and lined up the two sides by the potentials at their atoms. The insulator's edges are medians over 6 cells of the glass alone, which PET-MAD quenched and r²SCAN relaxed. They are from PBE0 with 1/ε∞ of exact exchange, in one snapshot of PET-MAD's zero-point and 300 K vibrations. The channel's edges are HSE06's at r²SCAN's lattice, with the valence edge raised as spin–orbit coupling raises r²SCAN's. The code is our DFT code, but for the channel's lattice and spin–orbit shift and the glass's ε∞, which are VASP's.", "check_against_measurements": {"summary": "This method failed its check, against internal photoemission from one group on 12 channels and photoemission from seven groups on silicon. Between channels, a change in the insulator's conduction edge over the channel's valence edge was 0.68 eV off (root mean square), where 0.5 was allowed and predicting no change gives 0.70. A change of insulator was 0.69 eV off for electrons, against 0.64, and 0.87 for holes, against 0.92. Without silica, both were about twice as far off as predicting no change. Against internal photoemission, the conduction edges of insulators other than silica lay 0.5 eV too low on silicon, on average, and 0.5 eV too high on germanium. Barriers for holes were 0.7 eV too high on average, and Al₂O₃'s and HfO₂'s on silicon 0.9 to 2.3 eV too high. Nine of the alloy channels weren't compared, SiGe among them. The channel's gap, which the barrier for electrons subtracts, is unchecked, as are the density, the permittivity and the bonds.", "properties": {}}, "caveats": ["The potential feels no long-range field, and it sets where the ions near the interface end up, and so the interface's dipole. Melting eight pairs again in r²SCAN moved their mean barriers by up to 0.7 eV, and the standard errors leave that out.", "A stack has a gap if r²SCAN gives it over 0.3 eV at its one k-point. The others are averaged in, and the mean is unsound if they are the majority.", "By our own rule, a cell is partly crystallised if its cations' strongest Bragg peak is over half a perfect crystal's. Glassy ones have 0.15 to 0.4 of it, and some lie between.", "The hybrid's gaps of these glasses can miss those of real films by about 2 eV either way. Silica's is 9.9 eV against a measured 8.9 (Afanas'ev and Stesmans, 2000)."], "against_photoemission": "This very pair wasn't compared. In the check's AlLaO₃ on Si, the insulator's conduction edge over the channel's valence edge is within 0.1 eV of one group's measured value, and the barrier for holes is 0.36 eV above what follows from that group's gap of the insulator. In the check's LaLuO₃ on Si, the insulator's conduction edge over the channel's valence edge is 0.12 eV below one group's measured value, and the barrier for holes is 0.21 eV above what follows from that group's gap of the insulator. In the check's LaScO₃ on Si, the insulator's conduction edge over the channel's valence edge is 0.18 eV below one group's measured value, and the barrier for holes is within 0.1 eV of what follows from that group's gap of the insulator. This design may miss by another amount.", "this_stack": {"electron_barrier_ev": 2.95, "hole_barrier_ev": 1.772, "r2scan_gap_at_one_k_point_ev": 0.315}, "mean_of_all_stacks": {"electron_barrier_ev": 2.371, "hole_barrier_ev": 2.349, "percent_with_a_gap": 80.0}, "partly_crystallised": false, "strongest_bragg_peak_of_the_cations": 0.323, "mean_atom_of_the_channel_faces": {"bonds_to_insulator_anions": 1.875, "bonds_to_insulator_cations": 0.0, "bonds_along_the_face": 0.125, "share_with_under_four_bonds": 0.0}, "largest_force_left_ev_angstrom": 0.078, "quench_ps": 14.4, "structure_from_learned_potential": {"lattice_angstrom": [[10.88, 0.0, 0.0], [0.0, 10.88, 0.0], [0.0, 0.0, 31.907]], "sites_fractional": [["Si", 0.9784, 0.9837, 0.4268], ["Si", 0.2852, 0.2679, 0.4264], ["Si", 0.05, 0.5424, 0.4161], ["Si", 0.2019, 0.7063, 0.4291], ["Si", 0.5258, 0.0137, 0.4308], ["Si", 0.7312, 0.2259, 0.4234], ["Si", 0.4813, 0.4894, 0.4301], ["Si", 0.7779, 0.7682, 0.4226], ["Si", 0.1383, 0.3728, 0.3813], ["Si", 0.3848, 0.1202, 0.3853], ["Si", 0.1277, 0.8744, 0.3868], ["Si", 0.3712, 0.6295, 0.3871], ["Si", 0.6247, 0.38, 0.3859], ["Si", 0.8745, 0.1215, 0.3812], ["Si", 0.6275, 0.8758, 0.3842], ["Si", 0.8839, 0.6283, 0.3794], ["Si", 0.002, 0.2512, 0.3411], ["Si", 0.252, 0.9999, 0.3432], ["Si", 0.006, 0.7578, 0.3395], ["Si", 0.2568, 0.5044, 0.3402], ["Si", 0.5022, 0.2521, 0.3418], ["Si", 0.7485, 0.9984, 0.3397], ["Si", 0.4987, 0.7505, 0.3428], ["Si", 0.7508, 0.4999, 0.3415], ["Si", 0.125, 0.125, 0.2984], ["Si", 0.375, 0.375, 0.2984], ["Si", 0.125, 0.625, 0.2984], ["Si", 0.375, 0.875, 0.2984], ["Si", 0.625, 0.125, 0.2984], ["Si", 0.875, 0.375, 0.2984], ["Si", 0.625, 0.625, 0.2984], ["Si", 0.875, 0.875, 0.2984], ["Si", 0.0, 0.0, 0.2557], ["Si", 0.25, 0.25, 0.2557], ["Si", 0.0, 0.5, 0.2557], ["Si", 0.25, 0.75, 0.2557], ["Si", 0.5, 0.0, 0.2557], ["Si", 0.75, 0.25, 0.2557], ["Si", 0.5, 0.5, 0.2557], ["Si", 0.75, 0.75, 0.2557], ["Si", 0.125, 0.375, 0.2131], ["Si", 0.375, 0.125, 0.2131], ["Si", 0.125, 0.875, 0.2131], ["Si", 0.375, 0.625, 0.2131], ["Si", 0.625, 0.375, 0.2131], ["Si", 0.875, 0.125, 0.2131], ["Si", 0.625, 0.875, 0.2131], ["Si", 0.875, 0.625, 0.2131], ["Si", 0.0, 0.25, 0.1705], ["Si", 0.25, 0.0, 0.1705], ["Si", 0.0, 0.75, 0.1705], ["Si", 0.25, 0.5, 0.1705], ["Si", 0.5, 0.25, 0.1705], ["Si", 0.75, 0.0, 0.1705], ["Si", 0.5, 0.75, 0.1705], ["Si", 0.75, 0.5, 0.1705], ["Si", 0.125, 0.125, 0.1279], ["Si", 0.375, 0.375, 0.1279], ["Si", 0.125, 0.625, 0.1279], ["Si", 0.375, 0.875, 0.1279], ["Si", 0.625, 0.125, 0.1279], ["Si", 0.875, 0.375, 0.1279], ["Si", 0.625, 0.625, 0.1279], ["Si", 0.875, 0.875, 0.1279], ["Si", 0.0069, 0.989, 0.0862], ["Si", 0.2527, 0.2522, 0.0843], ["Si", 0.9961, 0.5002, 0.0831], ["Si", 0.2589, 0.7434, 0.085], ["Si", 0.501, 0.9971, 0.0829], ["Si", 0.7556, 0.2478, 0.0864], ["Si", 0.502, 0.4937, 0.0854], ["Si", 0.7516, 0.7497, 0.0815], ["Si", 0.1188, 0.3693, 0.0411], ["Si", 0.3842, 0.1338, 0.0407], ["Si", 0.1392, 0.8692, 0.0425], ["Si", 0.3749, 0.6089, 0.041], ["Si", 0.6338, 0.3737, 0.0436], ["Si", 0.8751, 0.1109, 0.0469], ["Si", 0.6212, 0.8698, 0.0366], ["Si", 0.8782, 0.625, 0.0358], ["Si", 0.0172, 0.2071, 0.0044], ["Si", 0.2445, 0.018, 0.0016], ["Si", 0.0381, 0.7334, 0.9971], ["Si", 0.225, 0.5068, 0.997], ["Si", 0.5392, 0.2368, 0.9976], ["Si", 0.7371, 0.0216, 0.9988], ["Si", 0.5158, 0.7087, 0.997], ["Si", 0.7316, 0.5031, 0.9949], ["O", 0.5126, 0.5411, 0.476], ["O", 0.2185, 0.9586, 0.5534], ["O", 0.0838, 0.5493, 0.763], ["O", 0.1289, 0.7272, 0.6296], ["O", 0.5251, 0.8877, 0.5647], ["O", 0.835, 0.5348, 0.6127], ["O", 0.0651, 0.5286, 0.8425], ["O", 0.6197, 0.8314, 0.7496], ["O", 0.9142, 0.6137, 0.9096], ["Si", 0.6393, 0.9644, 0.7712], ["La", 0.9582, 0.0706, 0.9077], ["O", 0.0113, 0.0536, 0.4694], ["Si", 0.6272, 0.9948, 0.8699], ["O", 0.773, 0.0268, 0.7657], ["O", 0.704, 0.8054, 0.6357], ["La", 0.0795, 0.7221, 0.8869], ["O", 0.9892, 0.2032, 0.756], ["La", 0.4675, 0.4774, 0.7209], ["La", 0.9265, 0.6461, 0.5092], ["O", 0.4446, 0.7274, 0.9527], ["O", 0.4809, 0.9534, 0.474], ["O", 0.5238, 0.0531, 0.7583], ["La", 0.9781, 0.4155, 0.9216], ["La", 0.8991, 0.8861, 0.8052], ["La", 0.2047, 0.7365, 0.5615], ["O", 0.3793, 0.3344, 0.8749], ["O", 0.9433, 0.7114, 0.6946], ["O", 0.8342, 0.2438, 0.6033], ["O", 0.1427, 0.4401, 0.6616], ["La", 0.5122, 0.7204, 0.633], ["O", 0.9003, 0.4177, 0.7961], ["La", 0.7854, 0.266, 0.751], ["O", 0.2651, 0.4396, 0.9533], ["O", 0.514, 0.122, 0.6097], ["La", 0.4084, 0.2068, 0.8105], ["O", 0.6264, 0.4428, 0.5786], ["O", 0.9439, 0.2358, 0.9618], ["O", 0.0032, 0.4964, 0.4618], ["La", 0.4224, 0.4331, 0.5407], ["O", 0.7315, 0.7082, 0.4654], ["O", 0.6274, 0.2929, 0.8173], ["O", 0.1807, 0.931, 0.8847], ["La", 0.3892, 0.8715, 0.9026], ["O", 0.8116, 0.9722, 0.9587], ["O", 0.8785, 0.2868, 0.879], ["La", 0.3802, 0.8787, 0.7413], ["O", 0.3245, 0.6576, 0.7453], ["O", 0.8351, 0.4509, 0.5367], ["O", 0.0052, 0.8075, 0.9548], ["La", 0.6756, 0.2825, 0.8941], ["O", 0.3811, 0.3785, 0.4382], ["La", 0.0518, 0.2714, 0.8208], ["O", 0.6402, 0.1304, 0.9826], ["O", 0.9851, 0.8058, 0.5528], ["La", 0.7072, 0.3729, 0.6529], ["O", 0.3155, 0.6625, 0.8735], ["Si", 0.9765, 0.544, 0.7993], ["Si", 0.1641, 0.9589, 0.8344], ["La", 0.0217, 0.2822, 0.4761], ["O", 0.2784, 0.3851, 0.5952], ["O", 0.9086, 0.0097, 0.6201], ["O", 0.437, 0.8738, 0.6754], ["O", 0.7467, 0.0786, 0.878], ["La", 0.4357, 0.5199, 0.9093], ["O", 0.6287, 0.1234, 0.4384], ["La", 0.4666, 0.1268, 0.6809], ["O", 0.8001, 0.2756, 0.4645], ["O", 0.7672, 0.4317, 0.9523], ["O", 0.3438, 0.3171, 0.675], ["O", 0.7244, 0.6617, 0.552], ["La", 0.2639, 0.5527, 0.8057], ["O", 0.0318, 0.2393, 0.5418], ["La", 0.027, 0.3933, 0.5925], ["O", 0.9053, 0.8597, 0.876], ["Si", 0.5918, 0.4406, 0.8137], ["O", 0.8946, 0.6687, 0.7964], ["O", 0.2896, 0.012, 0.8148], ["O", 0.3556, 0.55, 0.6557], ["O", 0.6541, 0.5037, 0.7734], ["O", 0.1311, 0.1149, 0.9863], ["La", 0.3002, 0.2187, 0.9267], ["O", 0.581, 0.2974, 0.7089], ["La", 0.7156, 0.2471, 0.5342], ["O", 0.5042, 0.2467, 0.5258], ["La", 0.9118, 0.7602, 0.6254], ["O", 0.6081, 0.572, 0.6802], ["O", 0.447, 0.4393, 0.7982], ["La", 0.403, 0.0568, 0.5453], ["O", 0.1193, 0.8284, 0.8135], ["Si", 0.7496, 0.5258, 0.5705], ["O", 0.0801, 0.5579, 0.5505], ["O", 0.2277, 0.2216, 0.4693], ["La", 0.6826, 0.9914, 0.6024], ["La", 0.1436, 0.6384, 0.6949], ["O", 0.6286, 0.6123, 0.9797], ["O", 0.0315, 0.2057, 0.6482], ["La", 0.007, 0.0189, 0.5481], ["La", 0.1467, 0.2308, 0.7115], ["O", 0.2357, 0.3106, 0.7831], ["O", 0.8841, 0.8688, 0.4371], ["O", 0.3162, 0.9907, 0.9579], ["O", 0.5015, 0.3031, 0.9537], ["O", 0.7918, 0.1613, 0.6758], ["Si", 0.8966, 0.1499, 0.6397], ["O", 0.2893, 0.071, 0.715], ["O", 0.2091, 0.7231, 0.4788], ["O", 0.1298, 0.6181, 0.9802], ["O", 0.6112, 0.8732, 0.8991], ["O", 0.7766, 0.0515, 0.5411], ["La", 0.5526, 0.7478, 0.5109], ["La", 0.7704, 0.6319, 0.7271], ["O", 0.0413, 0.0476, 0.8313], ["O", 0.6052, 0.4915, 0.8616], ["O", 0.6324, 0.9365, 0.8225], ["O", 0.8257, 0.4316, 0.7049], ["Si", 0.2846, 0.4224, 0.6443], ["La", 0.7885, 0.7681, 0.93], ["O", 0.5019, 0.0783, 0.8759], ["O", 0.1203, 0.2329, 0.8945], ["O", 0.4197, 0.6445, 0.5581]]}, "structure_after_r2scan": {"lattice_angstrom": [[10.88, 0.0, 0.0], [0.0, 10.88, 0.0], [0.0, 0.0, 31.907]], "sites_fractional": [["Si", 0.9729, 0.9863, 0.4289], ["Si", 0.2813, 0.2714, 0.4281], ["Si", 0.0467, 0.5477, 0.4185], ["Si", 0.199, 0.7102, 0.4301], ["Si", 0.521, 0.019, 0.4315], ["Si", 0.7269, 0.2291, 0.4247], ["Si", 0.4764, 0.4945, 0.4318], ["Si", 0.7701, 0.7737, 0.4241], ["Si", 0.1333, 0.377, 0.3824], ["Si", 0.3804, 0.124, 0.3856], ["Si", 0.1247, 0.8777, 0.387], ["Si", 0.3686, 0.6337, 0.3866], ["Si", 0.6215, 0.3838, 0.3861], ["Si", 0.8718, 0.1243, 0.3815], ["Si", 0.623, 0.8804, 0.384], ["Si", 0.8789, 0.6305, 0.3813], ["Si", 0.0018, 0.2516, 0.3418], ["Si", 0.2509, 0.0006, 0.3435], ["Si", 0.004, 0.7569, 0.3409], ["Si", 0.256, 0.504, 0.3411], ["Si", 0.5016, 0.2528, 0.3427], ["Si", 0.7483, 0.9991, 0.3404], ["Si", 0.4988, 0.7511, 0.3429], ["Si", 0.7505, 0.5009, 0.3421], ["Si", 0.125, 0.125, 0.2984], ["Si", 0.375, 0.375, 0.2984], ["Si", 0.125, 0.625, 0.2984], ["Si", 0.375, 0.875, 0.2984], ["Si", 0.625, 0.125, 0.2984], ["Si", 0.875, 0.375, 0.2984], ["Si", 0.625, 0.625, 0.2984], ["Si", 0.875, 0.875, 0.2984], ["Si", 0.0, 0.0, 0.2557], ["Si", 0.25, 0.25, 0.2557], ["Si", 0.0, 0.5, 0.2557], ["Si", 0.25, 0.75, 0.2557], ["Si", 0.5, 0.0, 0.2557], ["Si", 0.75, 0.25, 0.2557], ["Si", 0.5, 0.5, 0.2557], ["Si", 0.75, 0.75, 0.2557], ["Si", 0.125, 0.375, 0.2131], ["Si", 0.375, 0.125, 0.2131], ["Si", 0.125, 0.875, 0.2131], ["Si", 0.375, 0.625, 0.2131], ["Si", 0.625, 0.375, 0.2131], ["Si", 0.875, 0.125, 0.2131], ["Si", 0.625, 0.875, 0.2131], ["Si", 0.875, 0.625, 0.2131], ["Si", 0.0, 0.25, 0.1705], ["Si", 0.25, 0.0, 0.1705], ["Si", 0.0, 0.75, 0.1705], ["Si", 0.25, 0.5, 0.1705], ["Si", 0.5, 0.25, 0.1705], ["Si", 0.75, 0.0, 0.1705], ["Si", 0.5, 0.75, 0.1705], ["Si", 0.75, 0.5, 0.1705], ["Si", 0.125, 0.125, 0.1279], ["Si", 0.375, 0.375, 0.1279], ["Si", 0.125, 0.625, 0.1279], ["Si", 0.375, 0.875, 0.1279], ["Si", 0.625, 0.125, 0.1279], ["Si", 0.875, 0.375, 0.1279], ["Si", 0.625, 0.625, 0.1279], ["Si", 0.875, 0.875, 0.1279], ["Si", 0.005, 0.9907, 0.0868], ["Si", 0.2517, 0.2522, 0.0855], ["Si", 0.995, 0.5013, 0.0843], ["Si", 0.2565, 0.745, 0.0853], ["Si", 0.4999, 0.9979, 0.0839], ["Si", 0.7531, 0.2498, 0.0867], ["Si", 0.4996, 0.4959, 0.0859], ["Si", 0.7497, 0.7493, 0.0822], ["Si", 0.117, 0.3696, 0.0436], ["Si", 0.38, 0.1326, 0.0427], ["Si", 0.1334, 0.8692, 0.0433], ["Si", 0.37, 0.6094, 0.0416], ["Si", 0.6276, 0.3737, 0.0444], ["Si", 0.8727, 0.1126, 0.048], ["Si", 0.6172, 0.8697, 0.038], ["Si", 0.8741, 0.6225, 0.0373], ["Si", 0.0148, 0.2115, 0.0063], ["Si", 0.239, 0.019, 0.0036], ["Si", 0.0293, 0.7329, 0.9988], ["Si", 0.2183, 0.506, 0.9986], ["Si", 0.5295, 0.2364, 0.9993], ["Si", 0.7321, 0.0231, 0.0013], ["Si", 0.5099, 0.7109, 0.9981], ["Si", 0.7249, 0.5043, 0.9966], ["O", 0.5009, 0.5497, 0.4775], ["O", 0.1973, 0.9779, 0.5568], ["O", 0.0512, 0.5599, 0.7632], ["O", 0.1012, 0.7522, 0.6316], ["O", 0.4989, 0.9039, 0.5664], ["O", 0.8122, 0.5513, 0.6151], ["O", 0.0373, 0.5422, 0.8431], ["O", 0.5881, 0.8427, 0.7511], ["O", 0.8979, 0.6226, 0.9134], ["Si", 0.6178, 0.9753, 0.7716], ["La", 0.9373, 0.0844, 0.9073], ["O", 0.0052, 0.0584, 0.4708], ["Si", 0.6054, 0.0033, 0.8705], ["O", 0.7531, 0.0318, 0.7641], ["O", 0.6761, 0.8244, 0.6385], ["La", 0.0594, 0.7356, 0.887], ["O", 0.9638, 0.2202, 0.7571], ["La", 0.4388, 0.4961, 0.7215], ["La", 0.9111, 0.6598, 0.5106], ["O", 0.441, 0.7277, 0.9534], ["O", 0.4722, 0.9595, 0.4741], ["O", 0.5054, 0.0694, 0.7605], ["La", 0.963, 0.4238, 0.9213], ["La", 0.8788, 0.8998, 0.8051], ["La", 0.1844, 0.7559, 0.5652], ["O", 0.3745, 0.3359, 0.8757], ["O", 0.9144, 0.7338, 0.6959], ["O", 0.8089, 0.2629, 0.6045], ["O", 0.114, 0.4578, 0.6621], ["La", 0.4843, 0.7413, 0.634], ["O", 0.8683, 0.4306, 0.7993], ["La", 0.7566, 0.2835, 0.7508], ["O", 0.2545, 0.4381, 0.955], ["O", 0.4879, 0.1405, 0.6109], ["La", 0.3842, 0.221, 0.8063], ["O", 0.6051, 0.4648, 0.5796], ["O", 0.9419, 0.2454, 0.9644], ["O", 0.006, 0.5054, 0.4652], ["La", 0.4028, 0.4497, 0.5434], ["O", 0.7162, 0.7179, 0.4663], ["O", 0.6021, 0.3105, 0.8163], ["O", 0.1637, 0.9497, 0.8868], ["La", 0.3728, 0.8735, 0.903], ["O", 0.804, 0.9773, 0.9604], ["O", 0.8596, 0.29, 0.8814], ["La", 0.3546, 0.8987, 0.7425], ["O", 0.2915, 0.6793, 0.7457], ["O", 0.8157, 0.4705, 0.5384], ["O", 0.9956, 0.8093, 0.9575], ["La", 0.652, 0.2944, 0.8922], ["O", 0.3777, 0.3826, 0.4373], ["La", 0.0264, 0.286, 0.8209], ["O", 0.6324, 0.1301, 0.9879], ["O", 0.967, 0.8231, 0.5527], ["La", 0.6783, 0.3919, 0.6533], ["O", 0.2886, 0.6725, 0.8762], ["Si", 0.9456, 0.5566, 0.8002], ["Si", 0.1451, 0.9727, 0.836], ["La", 0.0169, 0.2891, 0.4766], ["O", 0.2533, 0.4051, 0.5962], ["O", 0.8811, 0.0273, 0.6222], ["O", 0.4115, 0.9027, 0.6766], ["O", 0.7219, 0.0893, 0.8812], ["La", 0.4109, 0.5248, 0.9074], ["O", 0.6251, 0.1269, 0.4396], ["La", 0.4395, 0.147, 0.6816], ["O", 0.7951, 0.2842, 0.4648], ["O", 0.7541, 0.4326, 0.9538], ["O", 0.3174, 0.3402, 0.6761], ["O", 0.7093, 0.6839, 0.5545], ["La", 0.2331, 0.5707, 0.8045], ["O", 0.009, 0.2557, 0.5423], ["La", 0.001, 0.4112, 0.594], ["O", 0.8866, 0.8711, 0.8775], ["Si", 0.5669, 0.4594, 0.8141], ["O", 0.8668, 0.6834, 0.7977], ["O", 0.2695, 0.0261, 0.8158], ["O", 0.3242, 0.5735, 0.6566], ["O", 0.6266, 0.5261, 0.7741], ["O", 0.1289, 0.1196, 0.9893], ["La", 0.2884, 0.2131, 0.9232], ["O", 0.5521, 0.316, 0.7114], ["La", 0.7004, 0.2664, 0.5346], ["O", 0.4881, 0.2649, 0.5274], ["La", 0.8842, 0.7802, 0.6258], ["O", 0.5775, 0.5894, 0.6801], ["O", 0.4205, 0.4614, 0.8007], ["La", 0.381, 0.0753, 0.546], ["O", 0.1019, 0.8397, 0.8162], ["Si", 0.7298, 0.5458, 0.572], ["O", 0.0569, 0.5798, 0.5545], ["O", 0.2263, 0.2267, 0.4716], ["La", 0.6558, 0.0103, 0.6042], ["La", 0.1119, 0.6572, 0.6955], ["O", 0.628, 0.6196, 0.9839], ["O", 0.0037, 0.2229, 0.6501], ["La", 0.9847, 0.0352, 0.5511], ["La", 0.12, 0.2537, 0.7125], ["O", 0.2099, 0.3326, 0.7845], ["O", 0.8794, 0.8711, 0.4387], ["O", 0.3093, 0.9883, 0.9603], ["O", 0.4891, 0.2974, 0.9552], ["O", 0.7617, 0.1796, 0.6766], ["Si", 0.8687, 0.1685, 0.6411], ["O", 0.2698, 0.1024, 0.7217], ["O", 0.2088, 0.7297, 0.4795], ["O", 0.1219, 0.6172, 0.9838], ["O", 0.5926, 0.8802, 0.8994], ["O", 0.7549, 0.0699, 0.543], ["La", 0.535, 0.7619, 0.5133], ["La", 0.738, 0.6547, 0.7266], ["O", 0.0207, 0.0593, 0.8322], ["O", 0.586, 0.5065, 0.8624], ["O", 0.6196, 0.9483, 0.8232], ["O", 0.7939, 0.4498, 0.7062], ["Si", 0.2567, 0.4441, 0.6451], ["La", 0.77, 0.7771, 0.9296], ["O", 0.4771, 0.081, 0.8765], ["O", 0.1063, 0.2459, 0.894], ["O", 0.4015, 0.6605, 0.5605]]}, "definitions": "The barrier for holes is the channel's valence edge less the insulator's, and that for electrons is the insulator's conduction edge less the channel's. By our own rule, the glass's valence edge passes over one filled level for every 20 anions, which in oxides usually puts it 0.2 to 0.7 eV under the highest, and with nitrogen can put it further. Its conduction edge passes over up to as many empty levels that are spread over fewer than ten atoms.", "run_times": ["r²SCAN and HSE06 on the channel's crystal in our DFT code (8 atoms): 26 s on 16 vCPUs (Intel Xeon).", "melt, quench and vibrations of the glass with PET-MAD, 6 runs (91 atoms): 763 to 1,144 s each on 4 vCPUs (Intel Xeon).", "r²SCAN relaxation of the glass in our DFT code, 6 runs (91 atoms): 180 to 575 s each on 16 vCPUs (AMD EPYC, Intel Xeon).", "levels of the glass in our DFT code, once with HSE06 and twice with dielectric-dependent PBE0, 6 runs (91 atoms): 192 to 446 s each on 16 vCPUs (AMD EPYC, Intel Xeon).", "melt and quench of the insulator on the channel with PET-MAD, 10 runs (208 atoms): 545 to 1,108 s each on 16 vCPUs (AMD EPYC, Intel Xeon).", "r²SCAN relaxation of the stack in our DFT code, 10 runs (208 atoms): 118 to 236 s each on 16 vCPUs (AMD EPYC, Intel Xeon)."]}